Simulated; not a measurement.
{"formula": "Sr2CuCrO3S", "space_group": "P4/nmm", "property": "Bader charges", "method": {"name": "r²SCAN, with Bader's analysis of the density", "program": "our DFT code", "known_error": "In our tests on over 100 crystals, our DFT code's and VASP's mean charges of an element differed by 0.01 e in the median, and by about 0.3 e at most, in perchlorates, where our DFT code's match a calculation with all the electrons."}, "notes": ["Sites are numbered by element in the order of the structure's list, and are given only where an element's atoms differ by 0.05 e or more.", "A Bader charge is not an oxidation state: in a salt it's usually smaller, and in an alloy it also counts how the atoms share the space.", "Our own script averages the atoms' charges, and gives any maximum of the density on a bond between two like atoms of a non-metal or metalloid to those atoms.", "The remaining notes are on the crystal's structure and ground state.", "r²SCAN can choose the wrong magnetic order, or give one to a crystal that really has none."], "caution": "The crystal's structure or ground state is in some doubt; see the notes after the results.", "values": {"mean_charges_e": {"Sr": 1.56, "Cu": 0.43, "Cr": 1.75, "O": -1.37, "S": -1.18}, "charges_of_unlike_sites_e": {"Sr1": 1.53, "Sr2": 1.59}, "mean_basin_volumes_Å3": {"Sr": 16.2, "Cu": 12.5, "Cr": 8.3, "O": 13.5, "S": 22.9}}, "structure": {"origin_choice": 2, "cell": {"a": 3.901, "c": 15.342}, "sites": [["Sr", "2c", 0.25, 0.25, 0.1855], ["Sr", "2c", 0.25, 0.25, 0.4122], ["Cu", "2a", 0.75, 0.25, 0], ["Cr", "2c", 0.25, 0.25, 0.6945], ["O", "2c", 0.25, 0.25, 0.5719], ["O", "4f", 0.75, 0.25, 0.2895], ["S", "2c", 0.25, 0.25, 0.9087]], "relaxed_in": "r²SCAN", "starting_structure": "a calculated one from the Materials Project"}, "ground_state": {"method": "r²SCAN", "program": "our DFT code", "energy_above_hull_meV_per_atom": 25, "magnetic_order": "antiferromagnetic"}, "notes_on_the_results": {"notes": ["The remaining notes are on the crystal's structure and ground state.", "Without a U, the gap in r²SCAN of a compound with moments on an open d shell can be several times too narrow."]}, "run_times": {"this_property": ["Our DFT code, r²SCAN single point with Bader charges (32 atoms, 100 k-points, spin-polarised): 70 s on 16 vCPUs (AMD EPYC)."]}}